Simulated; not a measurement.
{"formula": "K2AmTe3O12", "space_group": "R-3m", "property": "refractive index and optical absorption", "method": {"name": "r²SCAN by independent particles, moved to HSE06's gap, without excitons, local fields, phonons or spin–orbit coupling", "program": "dft", "known_error": "In our test on PbTe, whose gap spin–orbit coupling nearly closes, this method falsely made it a solar cell of 28% efficiency."}, "notes": ["Spin–orbit coupling, which is left out, splits a partly filled f shell, and may change the gap and this spectrum markedly.", "The onsets share the error of HSE06's gap. We have no test on such magnets, and in our tests on four magnetic dioxides of actinides HSE06 missed the measured gap by 0.3 eV on average.", "The remaining notes are on the crystal's structure and ground state.", "Nearly all the compounds of Am from which the hull is built are copies of like elements' compounds, so a missing competing phase is likelier than usual.", "A partly filled 5f shell has several states in r²SCAN, and a calculation can end in one that is up to 0.1 eV per atom above the lowest, with another gap and another ranking of the magnetic orders. In our tests against measurement, r²SCAN bound trivalent americium too weakly, by about 0.8 eV for each Am atom, and tetravalent by 0.4. So it can make americium divalent where it really isn't.", "r²SCAN puts the filled 5f levels of americium too high and the empty ones too low, so the real gap may be much wider than r²SCAN's, as it was by 1.5 to 2 eV in our tests of three dioxides.", "With spin–orbit coupling a gap in r²SCAN is usually too narrow, so it needn't be nearer the real one than the gap without.", "r²SCAN can choose the wrong magnetic order, or give one to a crystal that really has none."], "caution": "Some of these results are doubtful; see the notes after them.", "values": {"refractive_index_at_long_wavelengths": 1.81, "electronic_permittivity": 3.27, "refractive_index_at_589_nm": 1.85, "refractive_index_at_589_nm_by_polarisation": {"across c": 1.81, "along c": 1.92}, "birefringence_at_long_wavelengths": 0.086, "birefringence_at_589_nm": 0.108, "abbe_number": 24, "onset_of_direct_absorption_at_1_per_μm_eV": 3.29, "onset_above_band_gap_eV": 0.06, "onset_of_direct_absorption_at_10_per_μm_eV": 4.55, "direct_absorption_at_589_nm_per_μm": 0, "efficiency_of_an_ideal_solar_cell_0.5_μm_thick_by_direct_absorption_percent": 2.0}, "structure": {"cell": {"a": 7.244, "c": 19.11}, "sites": [["K", "6c", 0, 0, 0.395], ["Am", "3a", 0, 0, 0], ["Te", "9d", 0.5, 0, 0.5], ["O", "18h", 0.1327, 0.8673, 0.1848], ["O", "18h", 0.1375, 0.8625, 0.9297]], "relaxed_in": "r²SCAN", "starting_structure": "a guess, made by putting other elements into another crystal's structure, with its cell estimated from like compounds, by learned potentials and a fit to DFT's volumes"}, "ground_state": {"method": "r²SCAN", "program": "dft", "energy_above_hull_meV_per_atom": 0, "magnetic_order": "antiferromagnetic"}, "notes_on_the_results": {"notes": ["Spin–orbit coupling takes much of r²SCAN's gap, so this spectrum, which lacks it, may be far from the real one.", "Every transition is moved up by 2.01 eV, which makes the least direct gap 3.25 eV, as in HSE06. That is also its band gap, to within 0.02 eV.", "The transition across r²SCAN's least direct gap is forbidden or nearly so: its Kane energy 2|p|²/m is under 0.01 eV. No transition at that point up to 3.0 eV higher has a mean Kane energy of 1 eV.", "Some polarisation reaches 1 per μm at 3.26 eV, and at 3.37 eV all of them do, a spread of 0.10 eV. By axis, it is first reached at 3.35 eV across c and 3.27 eV along c.", "Up to 10 eV, the mean ε₂, smoothed by 0.1 eV, has 5 peaks, of which the lowest in energy and the most prominent are 0.31 at 3.4 eV, 1.6 at 5.2 eV, 1.6 at 5.9 eV and 2.2 at 7.1 eV.", "The shift exceeds the gap that it corrects, so the strength of the absorption near the edge is uncertain. Where that absorption is strong, the index is uncertain too, even at long wavelengths. In a magnet one shift for all transitions is crude, and those within an ion's own shell, which colour many such crystals, are missing. With Am, spin–orbit coupling could lower the edge by anything from almost nothing to about 1.2 eV, and no value from this spectrum is corrected for that. If p, d or f levels of Am and Te form a band edge, spin–orbit coupling mixes them, which can brighten a weak or forbidden transition, though not one that parity forbids, and can shrink the spread between polarisations. r²SCAN misplaces the f levels of Am, so the transitions from or to them are unreliable.", "The order of its spins splits polarisations that the given structure makes alike, so the spread of the onsets is unsure, and the birefringence may owe something to that order.", "The remaining notes are on the crystal's structure and ground state.", "The ground state's moments on americium are the spins alone, without the orbital moments that spin–orbit coupling brings. The real moments on americium, and their order, may be quite different, or they may vanish.", "The ground state's band edges weren't searched for again with spin–orbit coupling, so its gap with that may be too wide."]}, "run_times": {"this_property": ["HSE06 single point with band energies, 2 runs (36 atoms, 18 k-points, bands at 7 k-points, spin-polarised): 14 min each on 32 vCPUs (Intel Xeon).", "PBEsol+U single point, 2 runs (36 atoms, 4 k-points, spin-polarised): 65 to 74 s each on 4 vCPUs (Intel Xeon).", "PBEsol+U search for the lowest filling of the orbitals (36 atoms, 4 k-points, spin-polarised, light settings): 3.7 min on 4 vCPUs (Intel Xeon).", "r²SCAN single point with independent-particle optics, 2 runs (36 atoms, 100 k-points, spin-polarised): 3.9 min (1 k-point for the optics, 72 empty bands) and 2.5 h (142 empty bands, k·p interpolation between the k-points) on 16 vCPUs (Intel Xeon).", "Together these used 56 vCPU-hours."]}}